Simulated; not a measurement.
{"material": "amorphous Al₆₇Ge₁₅Ca₁₃B₅ oxide", "family": "silicate glasses and oxynitrides", "design": {"base": "Al", "second": "Ge", "second_percent": 15, "third": "B", "third_percent": 5, "fourth": "Ca", "fourth_percent": 13, "nitrogen": 0}, "nominal_atomic_percent": {"Al": 26.69, "B": 1.99, "Ca": 5.18, "Ge": 5.98, "O": 60.16}, "method": "One cell of this glass, which learned potentials quenched from the melt and DFT then relaxed. One cell's values scatter about the glass's. Springs kept the hot anions from pairing. So fast a quench leaves more disorder than a real glass has, and the composition may really crystallise or unmix. VASP then calculated the cells in r²SCAN+rVV10 at one k-point, without spin. A cell counts as relaxed if no force is over 0.15 eV/Å. A learned potential proposes how the ions follow a strain or a field, and directions in which it slides are pinned. That can leave one cell's modulus a fifth too high. The moduli are Voigt's averages, an upper bound. Neighbours are counted within 1.32 times the cation's usual distance to its three nearest anions, and their means are over the cations. The mean bond length averages each kind of bond's median. The formation energy is from the elements' crystals and molecules, whose runs had their own cutoff and k-meshes, with no correction. The electrons' responses are plain r²SCAN's. The spectrum is of independent electrons on a finer mesh, with the empty bands raised by HSE06's shift. Tauc's line is fitted where α is 30,000 to 200,000 per cm, and no gap is given where it ends well below the cells' lowest transitions. The index is at 633 nm, from ε∞ in a finite field, with that spectrum's dispersion.", "check_against_measurements": {"summary": "Against measurements on dense films and bulk glasses of oxides and oxynitrides, this method's mean error, and its root-mean-square error in a change, were: density 1% low and 5% (45 cases); Young's modulus 18% low and 21% (29 cases); index 1% high and 3% (34 cases); dielectric constant κ 3% low and 37% (76 cases); Tauc gap 13% low and 23% (31 cases, and 1 with no value). Over amorphous materials of all sorts, they were 1% high and 2% for 50 bond lengths, and 1% high and 13% for 53 coordination numbers. No formation energy or thermal conductivity was compared.", "properties": {"density": {"bar": "met", "least_change_taken_as_resolved": "12%"}, "Young's modulus": {"bar": "missed, with an error in a change of 21% (23% among films), against a bar of 11% and 64% for predicting no change", "least_change_taken_as_resolved": "26%"}, "refractive index": {"bar": "missed, with an error in a change of 4.1% among films, against a bar of 3.5% and 19% for predicting no change", "least_change_taken_as_resolved": "7%"}, "dielectric constant κ": {"bar": "missed, with an error in a change of 37% (45% among films), against a bar of 15% and 90% for predicting no change", "least_change_taken_as_resolved": "45%"}, "Tauc gap": {"bar": "missed, with an error in a change of 23%, against a bar of 9% and 39% for predicting no change", "least_change_taken_as_resolved": "26%"}, "mean bond length": {"bar": "missed, with an error in a change of 2.7% among films, against a bar of 2% and 22% for predicting no change", "least_change_taken_as_resolved": "4%"}, "mean coordination number": {"bar": "missed, with an error in a change of 13% (15% among films), against a bar of 10% and 69% for predicting no change", "least_change_taken_as_resolved": "17%"}}}, "atoms_in_the_cell": {"Al": 26, "B": 2, "Ca": 5, "Ge": 6, "O": 59}, "density_g_per_cm3": 3.21, "youngs_modulus_gpa": 107.916, "mean_coordination": 4.564, "mean_bond_length_angstrom": 1.875, "formation_energy_ev_per_atom": -2.949, "static_dielectric_constant": 8.577, "refractive_index": 1.669, "tauc_gap_ev": 5.018, "bulk_modulus_gpa": 90.422, "shear_modulus_gpa": 41.471, "electronic_dielectric_constant": 2.738, "hse06_gap_between_levels_at_gamma_ev": 5.078, "failures": [], "structure_from_the_learned_potential": {"cubic_cell_side_angstrom": 10.616, "positions_angstrom": {"Al": [[10.072, 4.827, 0.235], [8.61, 3.193, 2.621], [1.927, 6.573, 10.207], [8.973, 7.169, 8.874], [4.53, 0.757, 7.565], [5.854, 2.112, 3.427], [8.799, 4.899, 7.466], [7.676, 7.336, 0.866], [5.936, 9.603, 2.118], [8.211, 9.896, 0.079], [4.954, 2.213, 9.589], [3.492, 4.497, 8.715], [1.539, 6.182, 2.346], [0.856, 9.118, 0.908], [4.771, 7.78, 0.188], [1.536, 0.624, 2.81], [0.872, 4.263, 8.39], [9.304, 6.255, 2.981], [9.077, 9.468, 2.822], [3.116, 8.684, 2.868], [5.161, 7.435, 4.662], [2.144, 2.563, 6.235], [3.823, 0.115, 5.074], [6.657, 2.9, 6.705], [4.02, 8.346, 7.406], [5.984, 6.067, 7.441]], "B": [[5.696, 9.637, 9.306], [6.828, 1.53, 1.198]], "Ca": [[10.557, 4.122, 4.923], [1.852, 1.547, 9.982], [4.79, 4.835, 1.213], [9.093, 7.777, 5.846], [8.675, 2.332, 9.812]], "Ge": [[7.104, 4.881, 4.787], [6.789, 10.277, 5.004], [9.934, 0.968, 4.904], [8.056, 10.558, 7.393], [2.851, 3.555, 3.401], [0.983, 8.944, 8.368]], "O": [[2.851, 10.312, 3.677], [0.285, 5.747, 3.44], [9.796, 9.483, 1.155], [8.591, 5.433, 5.681], [5.896, 9.013, 3.996], [8.171, 10.578, 3.961], [6.13, 6.13, 4.044], [8.033, 3.349, 7.763], [8.297, 4.8, 3.346], [5.409, 0.787, 4.597], [9.361, 2.389, 4.0], [4.305, 9.833, 6.508], [2.876, 5.076, 2.544], [7.207, 1.108, 6.343], [7.538, 8.864, 1.85], [10.115, 8.067, 7.858], [8.277, 8.178, 10.048], [6.702, 3.091, 4.775], [2.381, 3.855, 5.051], [0.91, 5.728, 0.739], [3.854, 0.876, 9.198], [5.125, 7.306, 6.469], [3.395, 1.391, 6.183], [1.152, 8.169, 10.038], [3.551, 7.616, 4.118], [0.642, 1.899, 5.663], [6.188, 4.691, 6.402], [0.957, 10.59, 8.708], [1.695, 10.615, 1.193], [1.751, 2.34, 2.789], [1.642, 8.001, 2.125], [0.032, 10.576, 3.571], [4.415, 8.821, 1.646], [4.476, 3.091, 3.01], [9.353, 3.527, 1.125], [6.09, 6.716, 0.644], [6.337, 2.13, 10.592], [6.24, 9.632, 10.544], [5.864, 0.736, 2.053], [9.21, 7.886, 3.646], [7.708, 6.493, 7.809], [7.351, 9.198, 6.354], [4.756, 8.573, 9.104], [8.604, 0.087, 9.028], [9.499, 5.543, 9.28], [2.328, 3.321, 7.819], [8.985, 6.264, 1.26], [9.573, 10.545, 6.318], [2.021, 5.527, 8.849], [10.503, 4.612, 7.054], [6.057, 10.446, 8.287], [5.339, 2.397, 7.812], [4.81, 5.58, 8.568], [3.879, 3.503, 10.126], [7.02, 2.662, 2.19], [3.471, 6.655, 0.305], [8.058, 0.838, 0.945], [0.251, 3.398, 9.754], [2.311, 8.177, 7.553]]}}, "structure_relaxed_by_dft": {"cubic_cell_side_angstrom": 10.601, "positions_angstrom": {"Al": [[10.057, 4.822, 0.229], [8.597, 3.184, 2.614], [1.916, 6.567, 10.189], [8.945, 7.165, 8.864], [4.523, 0.747, 7.546], [5.847, 2.107, 3.423], [8.789, 4.893, 7.456], [7.661, 7.328, 0.878], [5.92, 9.595, 2.086], [8.206, 9.887, 0.085], [4.95, 2.211, 9.568], [3.482, 4.495, 8.709], [1.546, 6.181, 2.338], [0.857, 9.118, 0.899], [4.747, 7.756, 0.185], [1.537, 0.627, 2.806], [0.873, 4.258, 8.372], [9.294, 6.24, 2.977], [9.072, 9.457, 2.813], [3.109, 8.673, 2.861], [5.148, 7.422, 4.648], [2.134, 2.55, 6.238], [3.819, 0.106, 5.063], [6.656, 2.886, 6.69], [4.022, 8.328, 7.399], [5.973, 6.051, 7.43]], "B": [[5.685, 9.636, 9.305], [6.821, 1.545, 1.193]], "Ca": [[10.544, 4.111, 4.914], [1.864, 1.565, 9.984], [4.8, 4.82, 1.22], [9.103, 7.777, 5.822], [8.681, 2.326, 9.793]], "Ge": [[7.095, 4.871, 4.777], [6.777, 10.261, 4.996], [9.908, 0.949, 4.894], [8.045, 10.518, 7.388], [2.851, 3.559, 3.412], [0.974, 8.951, 8.355]], "O": [[2.846, 10.293, 3.668], [0.292, 5.733, 3.43], [9.781, 9.479, 1.141], [8.581, 5.438, 5.675], [5.875, 9.001, 3.982], [8.173, 10.562, 3.957], [6.114, 6.117, 4.023], [8.031, 3.337, 7.75], [8.292, 4.788, 3.342], [5.396, 0.791, 4.592], [9.35, 2.38, 3.985], [4.317, 9.808, 6.495], [2.877, 5.07, 2.534], [7.213, 1.098, 6.33], [7.527, 8.858, 1.85], [10.087, 8.067, 7.854], [8.246, 8.169, 10.038], [6.7, 3.072, 4.766], [2.383, 3.852, 5.067], [0.905, 5.722, 0.738], [3.863, 0.86, 9.189], [5.115, 7.285, 6.456], [3.376, 1.37, 6.182], [1.148, 8.164, 10.022], [3.535, 7.593, 4.105], [0.625, 1.891, 5.675], [6.18, 4.675, 6.394], [0.949, 10.599, 8.719], [1.696, 0.014, 1.183], [1.743, 2.343, 2.806], [1.633, 7.999, 2.117], [0.037, 10.545, 3.557], [4.397, 8.81, 1.633], [4.473, 3.092, 3.01], [9.332, 3.529, 1.117], [6.076, 6.71, 0.653], [6.337, 2.135, 10.563], [6.228, 9.644, 10.546], [5.855, 0.744, 2.054], [9.194, 7.872, 3.631], [7.686, 6.474, 7.807], [7.339, 9.162, 6.34], [4.746, 8.562, 9.099], [8.594, 0.078, 9.026], [9.485, 5.541, 9.262], [2.331, 3.314, 7.816], [8.972, 6.258, 1.255], [9.567, 10.497, 6.312], [2.014, 5.528, 8.827], [10.489, 4.605, 7.037], [6.057, 10.426, 8.27], [5.333, 2.385, 7.791], [4.801, 5.576, 8.568], [3.865, 3.491, 10.113], [6.999, 2.679, 2.179], [3.452, 6.632, 0.317], [8.059, 0.849, 0.952], [0.261, 3.397, 9.741], [2.307, 8.188, 7.534]]}}, "run_times": ["melt and quench on the learned potential PET-MAD-S 1.6 (with VASP's single points, to correct its pressure), 6 runs (98 to 103 atoms): 6,110 to 7,718 s each on 4 vCPUs (AMD EPYC).", "r²SCAN+rVV10 relaxation in VASP, 6 runs (98 to 103 atoms): 410 to 1,129 s each on 16 vCPUs (AMD EPYC, Intel Xeon).", "r²SCAN response to a field in VASP, 4 runs (98 to 103 atoms): 592 to 1,519 s each on 16 vCPUs (AMD EPYC, Intel Xeon).", "r²SCAN+rVV10 force constants in VASP, 4 runs (98 to 103 atoms): 772 to 1,295 s each on 16 vCPUs (AMD EPYC).", "r²SCAN+rVV10 elastic constants in VASP, 6 runs (98 to 103 atoms): 1,143 to 1,688 s each on 16 vCPUs (AMD EPYC, Intel Xeon).", "HSE06 levels in VASP, 4 runs (98 to 103 atoms): 134 to 196 s each on 16 vCPUs (AMD EPYC, Intel Xeon).", "r²SCAN optical spectrum in VASP, 4 runs (98 to 103 atoms): 510 to 779 s each on 16 vCPUs (AMD EPYC, Intel Xeon)."]}